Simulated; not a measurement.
{"formula": "CsSnH", "space_group": "P2_1/m", "property": "Mössbauer parameters", "of": {"nucleus": "119Sn"}, "method": {"name": "r²SCAN+rVV10", "program": "dft", "known_error": "In our tests its isomer shifts missed 27 measured ones by 0.12 mm/s on average, and its splittings were typically a quarter off, and too large for tin(II)."}, "notes": ["The parameters are for atoms at rest. Velocities are for the γ ray of 23.87 keV. The splitting has the sign of eQVzz, for the excited level's tabulated quadrupole moment Q of −132 mb (Stone, IAEA, INDC(NDS)-0833, 2021).", "The isomer shift is against CaSnO₃ or SnO₂, from the density at the nucleus by a straight line that is fitted to the measured shifts of 27 sites. How well it ranks similar crystals hasn't been tested.", "Spin–orbit coupling is left out, which can move the gradients at and beside Sn. In our tests it moved some heavy elements' by next to nothing, and Bi's in Bi₂Se₃ by over half."], "caution": "The crystal's structure or ground state is in some doubt; see the notes after the results.", "structure": {"cell": {"a": 5.77, "b": 4.695, "c": 7.81, "beta": 110.78}, "sites": [["Cs", "2e", 0.1602, 0.25, 0.2959], ["Sn", "2e", 0.421, 0.25, 0.8743], ["H", "2e", 0.1212, 0.25, 0.8979]], "relaxed_in": "r²SCAN+rVV10", "starting_structure": "a guess, made by putting other elements into another crystal's structure, and relaxing or resizing it with learned potentials"}, "values": {"sites": {"Sn": {"isomer_shift_mm_per_s": 2.15, "quadrupole_splitting_mm_per_s": 1.14, "Vzz_1e21_V_per_m2": -13.1, "asymmetry": 0.52, "Vzz_axis": "along c"}}}, "ground_state": {"method": "r²SCAN+rVV10", "program": "dft", "energy_above_hull_meV_per_atom": 0, "magnetic_order": "none"}, "notes_on_the_results": {"notes": ["By Löwdin's projections, Sn's valence shell holds 1.46 s and 2.66 p electrons, of which the p orbital along the axis of Vzz holds 1.07 electrons, and the two across it 0.79 each on average. These counts move charge from anions to cations, so they compare only between sites with like neighbours, and to about 0.03 electron. In our tests such counts followed large changes of a gradient, but not always those of about 10%. In a few test crystals an s electron was worth about +3.6 mm/s of shift, and a p electron −0.4.", "The remaining notes are on the crystal's structure and ground state.", "At its size, the gap in r²SCAN+rVV10 is typically 20 to 40% too narrow, by our tests, and can be under half the real one."]}, "run_times": {"this_property": ["r²SCAN+rVV10 single point with electric field gradients (6 atoms, 210 k-points): 14 s on 4 vCPUs (Intel Xeon).", "r²SCAN+rVV10 single point (6 atoms, 210 k-points): 19 s on 4 vCPUs (Intel Xeon).", "Together these used 2.2 vCPU-minutes."]}}